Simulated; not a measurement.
{"formula": "GeAs2O4", "space_group": "P2_1/c", "property": "point defect", "of": {"defect": "O vacancy", "site": ["O", "4e", 0.4613, 0.1056, 0.7471]}, "method": {"name": "r²SCAN supercell at one k-point, searched from several starting structures in PBEsol, corrected for its size, and set against HSE06's band edges", "program": "VASP 6.6.1, with our DFT code for the band edges and the permittivity, and pydefect 0.10.1 for the correction", "known_error": "Seven anion vacancies' levels were 0.6 eV from measured ones on average; formation energies were 0.5 eV off for Schottky and Frenkel pairs, nearly all in halides, and a like calculation of neutral oxygen vacancies was 0.8 eV off."}, "notes": ["The remaining notes are on the crystal's structure and ground state.", "The gap in r²SCAN is typically 20 to 30% too narrow, by our tests."], "caution": "Some of these results are doubtful; see the notes after them.", "values": {"host_band_gap_eV": 3.98, "stable_charges": [2, 0], "further_charges_may_be_stable": true, "transition_levels": [{"charges": "+2/0", "above_valence_band_eV": 0.95, "below_conduction_band_eV": 3.03}], "formation_energy_with_fermi_level_at_valence_band_top_eV": {"+2": -0.91, "+1": 0.37, "0": 0.98}, "formation_energy_with_fermi_level_in_mid_gap_eV": 0.98, "growth_for_these_energies": {"favours_the_defect": "most", "chemical_potentials_from_elements_at_0_K_eV": {"O": -2.11}, "in_equilibrium_with": ["the phases into which the crystal would decompose, in its place", "elemental As", "solid As₂O₃ from the Materials Project"]}}, "structure": {"cell": {"a": 6.948, "b": 11.802, "c": 5.835, "beta": 110.27}, "sites": [["Ge", "4e", 0.0034, 0.1766, 0.4376], ["As", "4e", 0.2713, 0.5867, 0.7144], ["As", "4e", 0.3775, 0.1403, -0.0005], ["O", "4e", 0.1661, 0.703, 0.5212], ["O", "4e", 0.1737, 0.2269, 0.8097], ["O", "4e", 0.2173, 0.0172, 0.972], ["O", "4e", 0.4613, 0.1056, 0.7471]], "relaxed_in": "r²SCAN", "starting_structure": "a guess, made by putting other elements into another crystal's structure, and relaxing or resizing it with learned potentials"}, "ground_state": {"method": "r²SCAN", "program": "our DFT code", "energy_above_hull_meV_per_atom": 147, "magnetic_order": "none"}, "notes_on_the_results": {"notes": ["Charges from +2 to −4 were calculated, in a supercell of 84 atoms whose images lie 10.5 Å apart. There, at one mean-value k-point, away from Γ, VASP relaxed 22 defect structures with PBEsol, and then, with r²SCAN, the best at each charge that the defect held. A relaxation stops, often at its first step in the second functional, once it is predicted to gain under 4 meV more in the first or 8 meV in the second, and that gain is counted. One that runs out of steps may have up to 50 meV left. The size correction (after Kumagai and Oba) uses a static permittivity of 7.8 to 16.6 by axis. Of three sites it is on the one that is lowest at a charge of +2, by 0.84 and 1.14 eV in PBEsol. Its other charges were started only there, and on another site its levels may differ. Of the four sites that O has, only three were calculated.", "Aligned by the mean electrostatic potential, HSE06's valence-band top lies 0.36 eV below r²SCAN's, and its conduction-band bottom 0.37 eV above r²SCAN's, whose gap is 3.25 eV with the supercell's settings. Unless it is said below, a deep level stays put while those edges move, so its depth changes by that edge's shift.", "The level (+2/0) takes more than one electron at once (negative U), and there the charge +1 lies 0.33 eV higher.", "At a charge of +2, one As atom nearby moves 1.0 Å away from the site, and then has 3 O at 1.74 to 2.01 Å, while one other As atom moves 0.7 Å away from the site. At a charge of 0, its 2 nearest As (at first 1.81 Å away) move by up to 0.2 Å outwards and 0.6 Å inwards. At a charge of −4, one As atom nearby moves 1.5 Å, into the empty site, and then has 2 As at 2.40 to 2.56 Å and 1 Ge at 2.60 Å.", "At a charge of −2 it or the atoms near it can rearrange, but the best such structure that was found misses being stable by 0.09 eV where it comes nearest: one As atom nearby moves 1.0 Å towards the site, and then has 1 O at 1.91 Å, while one other As atom moves 0.6 Å.", "These energies put the crystal 147 meV per atom above its competing phases of other formulas, so it is taken as level with them, which narrows the chemical potentials' range or fixes them.", "The following capture's numbers are only for information, and aren't settled, since the energy of one of its two charges isn't. At a charge of −4 the defect can capture a hole from the valence-band top, which frees 2.49 eV. The atoms then move, by 9.0 amu^½ Å in mass-weighted distance, and give 0.73 eV to phonons, so the emission peaks at 1.77 eV. Of that relaxation, 0.24 eV is the correction for the cell's size, mostly for the ions' polarisation beyond it. The motion and its forces are only those within the cell. By the forces that set off that motion, the phonons' mean energy is 39 meV, and so the Huang–Rhys factor is 18. That makes the band 0.40 eV wide at half its height in the cold, and 0.50 eV at 300 K. The two states' parabolas cross 1.1 eV up, which is the classical barrier to capture without light. Any error in HSE06's gap passes into these energies. This capture is at the level (−3/−4), 2.49 eV above the valence-band top and 1.49 eV below the conduction-band bottom. That isn't among the levels above, since the state at a charge of −3 misses being stable by 0.09 eV where it comes nearest. In that state, with one unpaired electron and 65% of the atoms' spin on one As, one As atom nearby moves 1.5 Å, into the empty site, and then has 2 As at 2.40 to 2.60 Å.", "At a charge of −4 the defect has more electrons than its kind usually holds. The extra electrons may be trapped on the host's atoms beside it, and no run shows whether they would be lower if trapped far away.", "A charge more negative than −2 would be unusual for this defect, and isn't counted. Whether a charge more negative than 0 is stable isn't known, since that turns on an energy that this method can't give.", "These numbers aren't settled, and are only for information. With the Fermi level at the valence-band top, the formation energy came out at 4.07 eV at a charge of −1, 6.25 eV at −2, 8.85 eV at −3 and 11.34 eV at −4. Counted from the valence-band top, the runs put the level (0/−4) at 2.59 eV.", "O₂ is taken as no richer than at 1000 K and 1 bar, and all else is at 0 K. With the Fermi level less than 0.46 eV above the valence-band top its energy is below zero, so it would form until it had pushed the Fermi level back. No growth is in equilibrium with so unstable a crystal. Its own atoms' chemical potentials are on average 0.15 eV higher than those that are used, and one element's may be many times that, which would shift the formation energies, but not the levels.", "At a charge of −4 it has in effect become As on O's site beside a vacancy of As. No barrier to that change was calculated, so a plain vacancy may persist, with other levels. Only the nearest neighbours are listed, so longer bonds may be left out. HSE06 often makes so wide a gap too narrow, by a few tenths of an eV or, in the widest, by over 2 eV, so levels may lie further from one edge or both than is given, and one just inside the true gap may be missed. The edges' error also passes into the formation energies of charged states, and of those with a shallow or localised carrier."]}, "run_times": {"this_property": ["Our DFT code, r²SCAN single point (28 atoms, 24 k-points): 35 s on 4 vCPUs (Intel Xeon).", "Our DFT code, HSE06 single point with band energies (28 atoms, 12 k-points, bands at 4 k-points): 1.8 min on 16 vCPUs (AMD EPYC).", "Our DFT code, r²SCAN single point with band energies (28 atoms, 48 k-points, bands at 4 k-points): 14 s on 16 vCPUs (Intel Xeon).", "Our DFT code, r²SCAN DFPT Γ-point phonons, permittivity and Born charges with their ground state (28 atoms, 24 k-points, further k-points of its own for the field's response): 50 s on 16 vCPUs (AMD EPYC).", "pydefect, finite-size charge corrections, 27 runs: 2 to 4 s each on 4 vCPUs, summing to 62 s.", "Its runs, timed or not, include those on the perfect crystal, and any on an element, but not those behind its hull of competing phases."]}}